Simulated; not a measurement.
{"formula": "Sc2Fe9Al8", "space_group": "R-3m", "property": "Bader charges", "method": {"name": "r²SCAN, with Bader's analysis of the density", "program": "our DFT code", "known_error": "In our tests on over 100 crystals, our DFT code's and VASP's mean charges of an element differed by 0.01 e in the median, and by about 0.3 e at most, in perchlorates, where our DFT code's match a calculation with all the electrons."}, "notes": ["Sites are numbered by element in the order of the structure's list, and are given only where an element's atoms differ by 0.05 e or more.", "A Bader charge is not an oxidation state: in a salt it's usually smaller, and in an alloy it also counts how the atoms share the space.", "Our own script averages the atoms' charges, and gives any maximum of the density on a bond between two like atoms of a non-metal or metalloid to those atoms.", "Electrons between the atoms, as in an electride, count as an atom's unless the density has a maximum there.", "The remaining notes are on the crystal's structure and ground state.", "r²SCAN puts the magnetic metals Cr, Fe and Co too low in energy beside many of their compounds, so one that has been made can seem unstable, most of all where that element is among its competing phases.", "r²SCAN can give a metal moments that are too large, or that the real one lacks, and can choose the wrong order."], "structure": {"cell": {"a": 8.591, "c": 12.498}, "sites": [["Sc", "6c", 0, 0, 0.3656], ["Fe", "9d", 0.5, 0, 0.5], ["Fe", "18h", 0.1648, 0.8352, 0.4967], ["Al", "6c", 0, 0, 0.1247], ["Al", "18f", 0.3205, 0, 0]], "relaxed_in": "r²SCAN", "starting_structure": "a guess, made by putting other elements into another crystal's structure, and relaxing or resizing it with learned potentials"}, "values": {"mean_charges_e": {"Sc": 1.52, "Fe": -1.33, "Al": 1.12}, "charges_of_unlike_sites_e": {"Fe1": -1.75, "Fe2": -1.12}, "mean_basin_volumes_Å3": {"Sc": 11.4, "Fe": 18.0, "Al": 10.2}}, "ground_state": {"method": "r²SCAN", "program": "our DFT code", "energy_above_hull_meV_per_atom": 2, "magnetic_order": "ferromagnetic"}, "run_times": {"this_property": ["Our DFT code, r²SCAN single point with Bader charges (19 atoms, 400 k-points, spin-polarised): 52 s on 16 vCPUs (AMD EPYC)."]}}